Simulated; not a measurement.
{"formula": "MgTiN2", "space_group": "R-3m", "property": "phonon spectrum", "method": {"name": "harmonic phonons by finite displacements in r²SCAN", "program": "Our DFT code for the forces and phonopy 4.13 for the interpolation, with our own scripts for the force constants and sums", "known_error": "In our tests of r²SCAN, 11 of 136 crystals with a measured structure had an imaginary mode, and in 7 crystals whose lowest mode was at 20i to 73i cm⁻¹, VASP's lay within 9 cm⁻¹ of it."}, "notes": ["The force constants are from frozen waves at 8 distinct wavevectors, on a superlattice that is at least 12 Å across.", "The LO–TO splitting is from Born charges and ε∞ found by perturbation theory in our DFT code with r²SCAN.", "The optical frequencies at Γ are without the shift of the longitudinal modes.", "The zone's boundary is listed only where a wave doubles the cell.", "The dispersion's lines are in the reciprocal axes of the conventional cell, and run from Γ up to the wave that doubles the primitive cell. A point with * is interpolated, which is least sure for the lowest branches, and can make a real mode imaginary. At ζ = 0 the longitudinal modes have their shift for that direction.", "A negative frequency is an imaginary one.", "Wavevectors q are in the reciprocal axes of the conventional cell."], "caution": "Some of these results are doubtful; see the notes after them.", "values": {"has_imaginary_modes": true, "most_imaginary_frequency_cm-1": -99, "most_imaginary_at": "q = (0, 1/2, 1)", "highest_frequency_cm-1": 722, "optical_frequencies_at_gamma_cm-1": [-49, -49, 330, 330, 380, 487, 487, 519, 697], "highest_longitudinal_frequency_at_gamma_cm-1": 710, "frequencies_at_zone_boundary_cm-1": {"q = (0, 1/2, 1)": [-99, 121, 286, 304, 372, 439, 447, 469, 476, 528, 615, 698], "q = (1/2, 0, 1/2)": [-80, 163, 280, 335, 392, 419, 439, 492, 496, 558, 596, 683], "q = (0, 0, 3/2)": [19, 19, 219, 219, 247, 247, 268, 400, 495, 495, 700, 722]}, "dispersion_cm-1": {"(ζ, 0, 0)": {"ζ = 0": [-49, 0, 0, 0, 235, 330, 380, 487, 487, 519, 697, 702], "ζ = 3/8*": [-62, 165, 269, 353, 362, 393, 413, 460, 501, 580, 596, 701], "ζ = 3/4": [-38, 209, 235, 271, 323, 374, 395, 432, 487, 519, 663, 684], "ζ = 9/8*": [-28, 172, 205, 207, 258, 297, 373, 435, 473, 489, 694, 706], "ζ = 3/2": [-99, 121, 286, 304, 372, 439, 447, 469, 476, 528, 615, 698]}, "(ζ, ζ, 0)": {"ζ = 0": [-49, 0, 0, 0, 235, 330, 380, 487, 487, 519, 697, 702], "ζ = 1/6*": [89, 206, 257, 311, 331, 390, 410, 431, 498, 557, 637, 695], "ζ = 1/4": [129, 277, 320, 337, 344, 410, 464, 485, 543, 561, 569, 679], "ζ = 1/3*": [131, 303, 317, 342, 400, 404, 480, 499, 526, 563, 578, 675], "ζ = 1/2": [-99, 121, 286, 304, 372, 439, 447, 469, 476, 528, 615, 698]}, "(0, 0, ζ)": {"ζ = 0": [-49, -49, 0, 0, 0, 330, 330, 487, 487, 496, 697, 710], "ζ = 3/8*": [-41, -41, 59, 59, 90, 323, 323, 483, 489, 489, 701, 709], "ζ = 3/4*": [-31, -31, 122, 122, 172, 305, 305, 454, 491, 491, 704, 713], "ζ = 9/8*": [-10, -10, 180, 180, 238, 276, 276, 419, 494, 494, 702, 719], "ζ = 3/2": [19, 19, 219, 219, 247, 247, 268, 400, 495, 495, 700, 722]}}, "density_of_states": {"bin_width_cm-1": 40, "percent_of_modes": [1, 2, 2, 5, 4, 4, 5, 8, 6, 10, 8, 8, 12, 5, 3, 4, 3, 8, 0], "percent_imaginary": 1.7}, "mean_frequency_cm-1": null, "zero_point_energy_meV_per_atom": null, "vibrational_entropy_J_per_K_mol_atoms": null, "isochoric_heat_capacity_J_per_K_mol_atoms": null}, "structure": {"cell": {"a": 3.01, "c": 14.938}, "sites": [["Mg", "3a", 0, 0, 0], ["Ti", "3b", 0, 0, 0.5], ["N", "6c", 0, 0, 0.2431]], "relaxed_in": "r²SCAN", "starting_structure": "a calculated one from the Materials Project"}, "ground_state": {"method": "r²SCAN", "program": "our DFT code", "energy_above_hull_meV_per_atom": 0, "magnetic_order": "none"}, "notes_on_the_results": {"notes": ["There are imaginary modes at 5 of the 8 wavevectors that were calculated. The lowest calculated mode is 99i cm⁻¹ at q = (0, 1/2, 1). It has 86% of its kinetic energy on Ti and 10% on N, and moves the atoms mostly perpendicular to c. Ti moves furthest. So the crystal would distort at 0 K, unless zero-point motion prevents it. Heat can make such a structure stable, which harmonic phonons can't show.", "The sums over the modes don't count as values, since they need every mode to be real. With every imaginary mode, which is 1.7% of all, taken as a real one of the same size, the sums over the zone give a mean frequency of 401 cm⁻¹, a zero-point energy of 74.7 meV per atom, and at 298 K an entropy of 16.0 and a heat capacity of 18.1 J/(K·mol of atoms).", "The remaining notes are on the crystal's structure and ground state.", "Learned potentials relaxed some other structures of this formula and put them higher, and DFT didn't calculate them, so one may still be lower.", "At its size, the gap in r²SCAN is typically 20 to 40% too narrow, by our tests, and can be under half the real one."]}, "run_times": {"this_property": ["Our DFT code, r²SCAN single point, 7 runs (4 atoms, 1,600 k-points): 7 to 24 s each on 4 vCPUs (AMD EPYC), summing to 2.0 min.", "Our DFT code, r²SCAN single point, 27 runs: from 13 s (8 atoms, 800 k-points) to 30 s (16 atoms, 400 k-points) on 16 vCPUs (AMD EPYC), summing to 9.3 min.", "Our DFT code, r²SCAN DFPT permittivity and Born charges with their ground state (4 atoms, 392 k-points, further k-points of its own for the field's response): 11 s on 4 vCPUs (AMD EPYC).", "phonopy, phonon spectrum and thermal properties from given force constants (4 atoms): 3 s on 4 vCPUs (AMD EPYC).", "phonopy, phonon density of states from given force constants (4 atoms): 3 s on 4 vCPUs (AMD EPYC).", "phonopy, phonon dispersion from given force constants (4 atoms): 2 s on 4 vCPUs (AMD EPYC).", "Together these used 2.6 vCPU-hours."]}}